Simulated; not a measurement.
{"subject": "Diffusion of one Os adatom on Nb(110)", "series": ["Adatoms on Nb(110), in which the adatom changes", "Os adatoms on metals' bcc (110) faces, in which the substrate's metal changes"], "substrate": "The cell has Nb₆₄ and one adatom, in 11.41 × 11.41 Å at 109°, and is 22.5 Å high. It was cut from the bcc crystal (a = 3.294 Å in r²SCAN+rVV10), with close-packed rows along x, and its lowest 32 atoms are held. The clean slab was relaxed in each semilocal method, also from one random shake, which found nothing lower by over 0.02 eV. No other reconstruction was tried, whatever the real face does.", "method": {"r²SCAN+rVV10": "Plane-wave PAW in the DFT code, with a cutoff of 570 eV (the middle of a smooth one), 3 × 3 k-points centred on Γ, Gaussian smearing of 0.15 eV extrapolated to zero, and a dipole correction. Sites and saddles were run without spin, unless a test of each found a lower magnetic state. Each site and saddle is converged to 0.03 eV/Å on DFT's own forces, and each saddle's DFT curvature along its path is negative or nearly zero, unless a doubt says otherwise. Forces had an SCF tolerance of 1e-6 eV an atom, which is looser than the default. Each energy had the default, and the program's search for lower electronic states.", "PBEsol": "Converged in the same way at its own lattice constant (-0.7%), with a cutoff of 420 eV. Its points began at r²SCAN+rVV10's, and it had no search of its own for other sites or paths.", "RPBE": "Converged in the same way at its own lattice constant (+1.1%), with a cutoff of 420 eV. Its points began at r²SCAN+rVV10's, and it had no search of its own for other sites or paths.", "search": "The learned potential PET-MAD-S v1.6.0 and then PET-OMAD-S v1.0.0, corrected to this case's 10 r²SCAN+rVV10 points, proposed the structures. From 6 unlike places it found 1 site and traced 2 paths between sites, and 1 exchange with one surface atom, of which DFT followed the lowest if it came within about 0.6 eV of the hops. Every energy here is DFT's, but which sites a saddle joins, and the stability of each point in other directions, rest on that corrected potential. An exchange that DFT didn't follow can still end far below the adatom's lowest site.", "left_out": "The energies have no zero-point or thermal part, and no spin–orbit coupling. The cell is neutral, and the surface has no defects but those named."}, "known_errors": ["Against 87 measured barriers on flat faces, mostly of metals, r²SCAN+rVV10's median error is 26% (0.08 eV), more often too high than too low, which misses our mark of 20%. Between cases that share an adatom or a substrate and differ by over 0.1 eV, it has the right order in 169 of 186 pairs, with a mean error of 47% of the mean difference. The measurements have errors too, and those of different laboratories sometimes differ severalfold. On the 67 that all three have, the median errors are 25% in r²SCAN+rVV10, 26% in PBEsol and 19% in RPBE.", "Against 26 measured adsorption energies of metal atoms, nearly all on metals, r²SCAN+rVV10's median error is 26% (0.53 eV; always guessing the measured median gives 15%), and it binds too strongly in 21. That misses our mark of 10%.", "A harder search from other starts, begun on another potential, was made for 24 random cases of this sort. It changed none of 31 barriers by over 0.03 eV, and 2 more had a value in only one of the searches. Rearranged structures are only met by chance, and it met one over 0.1 eV below the usual search's lowest in 1 of those cases. In one its lowest site was 1.6 eV (20%) higher.", "In 15 random cases on flat metals, two more layers with a finer k-mesh and more vacuum changed barriers by a mean of 0.01 eV (2% of their mean size) and at most 0.03 eV, and adsorption energies by a mean of 0.04 eV (1% or less of their mean size) and at most 0.14 eV. In 1 case the larger cell gave no barrier. In one more the two cells' lowest sites were unlike structures, 2.8 eV apart.", "In 11 random cases on flat metals, a wider cell changed barriers by a mean of 0.01 eV (3% of their mean size) and at most 0.07 eV, and adsorption energies by a mean of 0.04 eV (1% of their mean size) and at most 0.11 eV. In one more the two cells' lowest sites were unlike structures, 1.1 eV apart."], "meanings": "An adsorption energy is from the clean slab and the free atom, and is negative where the atom binds. A barrier for hopping is the highest saddle on the lowest route that was found from the adatom's lowest site to a copy of it, less that site's energy. A structure counts as rearranged, and not as a site, if an atom of the slab has left its place, or if the adatom lies over 2 Å below where it would touch the slab from above (by covalent radii).", "energies_eV": {"barrier for hopping, in the easiest direction": {"r²SCAN+rVV10": 0.613, "PBEsol": 0.64, "RPBE": 0.595}, "adsorption energy": {"r²SCAN+rVV10": -7.543, "PBEsol": -8.261, "RPBE": -6.904}}, "agreement_between_methods": ["The barrier for hopping spans 0.045 eV among these 3 methods, or 7% of their mean size.", "The adsorption energy spans 1.357 eV among these 3 methods, or 18% of their mean size.", "They agree on the sign of each energy that more than one of them gives."], "rates_per_second": {"about": "At 25, 100, 250 and 400 °C, for crossing one copy of that saddle from the site that its barrier counts from, by transition-state theory with no tunnelling or recrossing. Every method takes r²SCAN+rVV10's prefactors, which treat the adatom alone, on a held slab, as a quantum harmonic oscillator. The prefactors haven't been checked against measurements, and an error of 0.1 eV in a barrier changes a rate 49-fold at 25 °C and 5.6-fold at 400 °C.", "hopping, in the easiest direction": {"prefactor": "1.0e12, 1.0e12, 1.0e12, 1.0e12 (from vibrations of 1.0, 3.4 and 5.2 THz at the site, and 3.2 and 5.3 THz across the saddle)", "r²SCAN+rVV10": "4.5e1, 5.4e3, 1.3e6, 2.6e7", "PBEsol": "1.6e1, 2.3e3, 7.0e5, 1.7e7", "RPBE": "9.0e1, 9.5e3, 1.9e6, 3.6e7", "fastest_over_slowest": "5.8, 4.1, 2.7, 2.2"}}, "routes_in_r²SCAN+rVV10": {"barrier for hopping, in the easiest direction": "Routes of this height span the whole plane. On the corrected potential one of them has 1 move, of 2.9 Å, and advances by (2.9, 0.0) Å."}, "sites_and_saddles_in_r²SCAN+rVV10": {"lowest site": {"place": "a long bridge (the lattice's own site)", "nearest_neighbours_A": "2 Nb at 2.39, 1 Nb at 2.80, 1 Nb at 2.81", "height_over_the_clean_slab's_outermost_atom_A": 1.67, "most_displaced_atom_of_the_slab": "Nb, by 0.14 Å", "adatom's_Bader_charge_e": -1.12, "adatom's_Hirshfeld_moment_muB": 0.0, "change_in_the_work_function_eV": -0.18, "atoms_around_the_adatom_A": "Os 0.00 0.00 0.00; Nb 0.96 1.36 -1.72; Nb -0.97 -1.36 -1.72; Nb 1.92 -1.35 -1.54; Nb -1.93 1.36 -1.54; Nb -0.01 0.00 -3.97"}, "saddle of the hop": {"energy_over_the_lowest_site_eV": 0.613, "place": "a short bridge", "nearest_neighbours_A": "2 Nb at 2.36", "height_over_the_clean_slab's_outermost_atom_A": 1.73, "most_displaced_atom_of_the_slab": "Nb, by 0.23 Å", "adatom's_Bader_charge_e": -1.08, "adatom's_Hirshfeld_moment_muB": 0.0, "change_in_the_work_function_eV": -0.17, "adatom's_rough_share_of_the_motion_along_the_path": 0.89, "atoms_around_the_adatom_A": "Os 0.00 0.00 0.00; Nb -1.56 0.08 -1.77; Nb 1.56 -0.08 -1.77; Nb 0.43 2.52 -1.59; Nb -0.43 -2.52 -1.60; Nb 2.48 -2.78 -1.70; Nb -2.48 2.78 -1.70"}}, "clean_surface": {"work_function_eV": {"r²SCAN+rVV10": 4.67, "PBEsol": 4.6, "RPBE": 4.35}, "top_layer's_d_band_centre_from_the_Fermi_level_eV": {"r²SCAN+rVV10": {"Nb": 0.98}}}, "free_atom": {"moment_muB": {"r²SCAN+rVV10": 4.0, "PBEsol": 4.0, "RPBE": 4.0}}, "run_times": ["r²SCAN+rVV10 relaxation of a bulk metal in the DFT code (1 atoms): 10 s on 8 vCPUs (AMD EPYC).", "r²SCAN+rVV10 relaxation of a clean slab (64 atoms): 424 s on 16 vCPUs (AMD EPYC).", "search for sites and paths on the learned potential PET-MAD-S v1.6.0 (65 atoms): 96 s on 8 vCPUs (Intel Xeon).", "r²SCAN+rVV10 single points that steer the search in the DFT code, 2 runs (65 atoms): 17 to 22 s each on one H100.", "search for sites and paths on the learned potential PET-OMAD-S v1.0.0, corrected to the DFT points so far, 3 runs (65 atoms): 114 to 223 s each on 8 vCPUs (AMD EPYC).", "r²SCAN+rVV10 points that settle a minimum, and its search for lower states, in the DFT code (65 atoms): 51 s on one H100.", "r²SCAN+rVV10 points that settle a saddle, and its search for lower states, in the DFT code (65 atoms): 65 s on one H100.", "r²SCAN+rVV10 single point of a clean slab, with the search for lower states, in the DFT code (64 atoms): 35 s on one H100.", "r²SCAN+rVV10 states of a free atom in the DFT code (1 atoms): 363 s on 8 vCPUs (AMD EPYC).", "r²SCAN+rVV10 single points for the adatom's vibrations in the DFT code, 2 runs (65 atoms): 25 to 30 s each on one H100.", "PBEsol relaxation of a bulk metal in the DFT code (1 atoms): 8 s on 8 vCPUs (AMD EPYC).", "PBEsol relaxation of a clean slab, 2 runs (64 atoms): 22 to 318 s each on 16 vCPUs (AMD EPYC).", "PBEsol single point of a clean slab, with the search for lower states, in the DFT code (64 atoms): 333 s on 16 vCPUs (AMD EPYC).", "PBEsol states of a free atom in the DFT code (1 atoms): 23 s on 8 vCPUs (AMD EPYC).", "PBEsol points that settle a minimum, and its search for lower states, in the DFT code (65 atoms): 32 s on one H100.", "PBEsol points that settle a saddle, and its search for lower states, in the DFT code (65 atoms): 52 s on one H100.", "RPBE relaxation of a bulk metal in the DFT code (1 atoms): 8 s on 8 vCPUs (AMD EPYC).", "RPBE relaxation of a clean slab, 2 runs (64 atoms): 37 to 348 s each on 16 vCPUs (AMD EPYC).", "RPBE single point of a clean slab, with the search for lower states, in the DFT code (64 atoms): 356 s on 16 vCPUs (AMD EPYC).", "RPBE states of a free atom in the DFT code (1 atoms): 55 s on 8 vCPUs (AMD EPYC).", "RPBE points that settle a minimum, and its search for lower states, in the DFT code (65 atoms): 38 s on one H100.", "RPBE points that settle a saddle, and its search for lower states, in the DFT code (65 atoms): 29 s on one H100."]}